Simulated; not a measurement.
{"formula": "Cs2TlBiF6", "space_group": "Fm-3m", "property": "infrared spectrum", "method": {"name": "r²SCAN, from the harmonic vibrations at Γ and the Born charges", "program": "dft", "known_error": "In our tests of r²SCAN on 200 measured infrared and Raman lines of 41 crystals, half of the frequencies were within 1.6% and nine in ten within 7%, soft ones worst, but no intensity was compared with a measurement."}, "notes": ["By symmetry, the optical modes are A1g + Eg + 2T2g, seen in Raman spectra alone; 4T1u, seen in infrared spectra alone; and T1g + T2u, seen in neither.", "Only a few kinds of bond are examined in naming a mode's motion, so it may also stretch others.", "The lines are at their harmonic, transverse frequencies, and a negative one is imaginary. Stability away from Γ wasn't calculated. Intensities are areas, averaged over directions and for a mole of the formula as it's written. A relative one has the largest as 100, and is null where symmetry forbids the line. Only the main shares of the kinetic energy are given.", "The values leave out spin–orbit coupling.", "The remaining notes are on the crystal's structure and ground state.", "A real form can lie above another if it is made at high pressure or temperature. DFT can also misrank two forms, as r²SCAN puts rutile above anatase, and hcp Co above bcc.", "Without spin–orbit coupling, the gap in r²SCAN of a compound of Pb, Bi or Po can be far wider than the real one, as it is in PbTe and Bi₂Te₃.", "With spin–orbit coupling a gap in r²SCAN is usually too narrow, so it needn't be nearer the real one than the gap without."], "caution": "Some of these results are doubtful; see the notes after them.", "values": {"infrared_active_lines": 4, "strongest_line_cm-1": null, "as_calculated_for_the_unstable_structure": {"strongest_line_cm-1": 245, "its_intensity_km_per_mol": 3018, "total_intensity_km_per_mol": 3398, "highest_polar_longitudinal_frequency_cm-1": 381, "lines": [{"frequency_cm-1": -71, "symmetry": "T1g", "relative_intensity": null, "raman_active": false, "kinetic_energy": "F 100%", "motion": "turns BiF₆ groups"}, {"frequency_cm-1": -61, "symmetry": "T1u", "relative_intensity": 1, "raman_active": false, "kinetic_energy": "F 88%", "motion": "bends BiF₆ groups"}, {"frequency_cm-1": 26, "symmetry": "T2g", "relative_intensity": null, "raman_active": true, "kinetic_energy": "Cs 95%"}, {"frequency_cm-1": 30, "symmetry": "T2u", "relative_intensity": null, "raman_active": false, "kinetic_energy": "F 100%", "motion": "bends BiF₆ groups"}, {"frequency_cm-1": 48, "symmetry": "T1u", "relative_intensity": 3, "raman_active": false, "kinetic_energy": "Cs 55%, Tl 21%"}, {"frequency_cm-1": 83, "symmetry": "T1u", "relative_intensity": 9, "raman_active": false, "kinetic_energy": "Tl 53%, Bi 34%"}, {"frequency_cm-1": 137, "symmetry": "T2g", "relative_intensity": null, "raman_active": true, "kinetic_energy": "F 95%", "motion": "bends BiF₆ groups"}, {"frequency_cm-1": 245, "symmetry": "T1u", "relative_intensity": 100, "raman_active": false, "kinetic_energy": "F 74%, Bi 26%", "motion": "stretches Bi–F antisymmetrically"}, {"frequency_cm-1": 365, "symmetry": "Eg", "relative_intensity": null, "raman_active": true, "kinetic_energy": "F 100%", "motion": "stretches Bi–F antisymmetrically"}, {"frequency_cm-1": 457, "symmetry": "A1g", "relative_intensity": null, "raman_active": true, "kinetic_energy": "F 100%", "motion": "stretches Bi–F symmetrically"}]}}, "structure": {"cell": {"a": 9.79}, "sites": [["Cs", "8c", 0.25, 0.25, 0.25], ["Tl", "4a", 0, 0, 0], ["Bi", "4b", 0.5, 0.5, 0.5], ["F", "24e", 0.2698, 0, 0]], "relaxed_in": "r²SCAN", "starting_structure": "a measured one from the Crystallography Open Database"}, "ground_state": {"method": "r²SCAN", "program": "dft", "energy_above_hull_meV_per_atom": 26, "magnetic_order": "none"}, "notes_on_the_results": {"notes": ["No line or strength counts as a value, since the structure is unstable.", "The Born charges, as means over directions and each element's atoms, are 1.30 for Cs, 1.86 for Tl, 4.20 for Bi and −1.45 for F. A line's dipole needn't follow from the mean Born charges, since their principal values run from −2.99 to −0.68 for F.", "An imaginary frequency means that in r²SCAN the crystal would distort along that vibration. Moving the atoms along the vibration at 71i cm⁻¹ would lower the space group to I4/m, R-3 or C2/m, or further, depending on how its components are combined.", "The remaining notes are on the crystal's structure and ground state.", "Another structure of this formula, one from Alexandria in space group P2_1/c, lies 14 meV per atom below the crystal."]}, "run_times": {"this_property": ["r²SCAN DFPT Γ-point phonons, permittivity and Born charges with their ground state (10 atoms, 4×4×4 k-mesh, further k-points of its own for the field's response): 22 s on 16 vCPUs (AMD EPYC)."]}}